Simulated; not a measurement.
{"series": "Ions by the loss of Br from MMeBr3, in the gas", "what_changes": "the central atom, M", "about": "These values are gathered from the members' own records, and the series may have further members that aren't given here. A pair of members is compared in the methods that have both. The methods disagree on it if two put it in opposite orders, each by more than any stated margin, and it's otherwise too close to tell if one is within that margin. Signs are counted likewise. A percentage is null where the mean size is within the margin. Agreement between methods doesn't show that they're right.", "quantities": [{"quantity": "the threshold at 0 K of dissociative attachment, with the electron on what is lost, in eV", "methods_and_checks": ["A threshold is the least energy that an electron has to bring for the parts at rest, with no barrier or resonance calculated, and a negative one means that the step gives out energy. Single points in PySCF, in a triple-zeta basis with diffuse functions (quadruple zeta for CCSD(T)), on ωB97X-D3(BJ) structures, with a shared spin–orbit shift and, unless the value is vertical, zero-point energy. A member may never have been made. Each ion has the lowest form that any start reached. Other isomers weren't searched for, and may lie lower. Thresholds of attachment aren't checked against measurements."], "members": [{"member": "e⁻ + SiMeBr3 → SiMeBr2 + Br⁻", "ωB97M-V": 0.73, "PBE0-D3(BJ)": 0.62, "r²SCAN-D4": 0.53, "B2GP-PLYP-D3(BJ)": 0.68, "CCSD(T)": 0.68}, {"member": "e⁻ + GeMeBr3 → GeMeBr2 + Br⁻", "ωB97M-V": 0.03, "PBE0-D3(BJ)": 0.06, "r²SCAN-D4": -0.03, "B2GP-PLYP-D3(BJ)": 0.12, "CCSD(T)": 0.11}, {"member": "e⁻ + SnMeBr3 → SnMeBr2 + Br⁻", "ωB97M-V": -0.1, "PBE0-D3(BJ)": -0.09, "r²SCAN-D4": -0.18, "B2GP-PLYP-D3(BJ)": -0.05, "CCSD(T)": -0.05}], "agreement": {"margin": 0.05, "all methods": {"on_each_member's_sign": {"agree": 1, "disagree": 0, "too_close_to_tell": 2}, "on_each_pair's_order": {"agree": 3, "disagree": 0}}, "PBE0-D3(BJ) against ωB97M-V": {"on_each_member's_sign": {"agree": 2, "disagree": 0, "too_close_to_tell": 1}, "on_each_pair's_order": {"agree": 3, "disagree": 0}, "mean_difference": -0.0233, "mean_absolute_difference_as_percent_of_the_mean_size": 17.4, "mean_absolute_difference_in_changes_between_members_as_percent_of_their_mean_size": 16.9}, "r²SCAN-D4 against ωB97M-V": {"on_each_member's_sign": {"agree": 2, "disagree": 0, "too_close_to_tell": 1}, "on_each_pair's_order": {"agree": 3, "disagree": 0}, "mean_difference": -0.113, "mean_absolute_difference_as_percent_of_the_mean_size": 39.5, "mean_absolute_difference_in_changes_between_members_as_percent_of_their_mean_size": 16.9}, "B2GP-PLYP-D3(BJ) against ωB97M-V": {"on_each_member's_sign": {"agree": 1, "disagree": 0, "too_close_to_tell": 2}, "on_each_pair's_order": {"agree": 3, "disagree": 0}, "mean_difference": 0.03, "mean_absolute_difference_as_percent_of_the_mean_size": 22.1, "mean_absolute_difference_in_changes_between_members_as_percent_of_their_mean_size": 16.9}, "CCSD(T) against ωB97M-V": {"on_each_member's_sign": {"agree": 1, "disagree": 0, "too_close_to_tell": 2}, "on_each_pair's_order": {"agree": 3, "disagree": 0}, "mean_difference": 0.0267, "mean_absolute_difference_as_percent_of_the_mean_size": 20.9, "mean_absolute_difference_in_changes_between_members_as_percent_of_their_mean_size": 15.7}}}, {"quantity": "the threshold at 0 K of dissociative ionisation, in eV", "methods_and_checks": ["A threshold is the least energy that an electron has to bring for the parts at rest, with no barrier or resonance calculated, and a negative one means that the step gives out energy. Single points in PySCF, in a triple-zeta basis with diffuse functions (quadruple zeta for CCSD(T)), on ωB97X-D3(BJ) structures, with a shared spin–orbit shift and, unless the value is vertical, zero-point energy. A member may never have been made. Each ion has the lowest form that any start reached. Other isomers weren't searched for, and may lie lower. The check that follows covers only the members that are marked as within it. On 16 measured thresholds of dissociative ionisation (of halomethanes, three hydrides and three carbonyls), ωB97M-V is off by a mean of 0.25 eV (2.1%), which passes the limit of 3% that was set beforehand, as do its trends."], "members": [{"member": "e⁻ + SiMeBr3 → SiMeBr2⁺ + Br + 2 e⁻", "ωB97M-V": 11.0, "PBE0-D3(BJ)": 11.08, "r²SCAN-D4": 11.1, "B2GP-PLYP-D3(BJ)": 11.02, "CCSD(T)": 11.08}, {"member": "e⁻ + GeMeBr3 → GeMeBr2⁺ + Br + 2 e⁻", "ωB97M-V": 10.74, "PBE0-D3(BJ)": 10.81, "r²SCAN-D4": 10.85, "B2GP-PLYP-D3(BJ)": 10.79, "CCSD(T)": 10.82}, {"member": "e⁻ + SnMeBr3 → SnMeBr2⁺ + Br + 2 e⁻", "ωB97M-V": 10.71, "PBE0-D3(BJ)": 10.74, "r²SCAN-D4": 10.8, "B2GP-PLYP-D3(BJ)": 10.73, "CCSD(T)": 10.78}], "agreement": {"margin": 0.05, "all methods": {"on_each_member's_sign": {"agree": 3, "disagree": 0}, "on_each_pair's_order": {"agree": 2, "disagree": 0, "too_close_to_tell": 1}}, "PBE0-D3(BJ) against ωB97M-V": {"on_each_member's_sign": {"agree": 3, "disagree": 0}, "on_each_pair's_order": {"agree": 2, "disagree": 0, "too_close_to_tell": 1}, "mean_difference": 0.06, "mean_absolute_difference_as_percent_of_the_mean_size": 0.6, "mean_absolute_difference_in_changes_between_members_as_percent_of_their_mean_size": 17.2}, "r²SCAN-D4 against ωB97M-V": {"on_each_member's_sign": {"agree": 3, "disagree": 0}, "on_each_pair's_order": {"agree": 2, "disagree": 0, "too_close_to_tell": 1}, "mean_difference": 0.1, "mean_absolute_difference_as_percent_of_the_mean_size": 0.9, "mean_absolute_difference_in_changes_between_members_as_percent_of_their_mean_size": 6.9}, "B2GP-PLYP-D3(BJ) against ωB97M-V": {"on_each_member's_sign": {"agree": 3, "disagree": 0}, "on_each_pair's_order": {"agree": 2, "disagree": 0, "too_close_to_tell": 1}, "mean_difference": 0.03, "mean_absolute_difference_as_percent_of_the_mean_size": 0.3, "mean_absolute_difference_in_changes_between_members_as_percent_of_their_mean_size": 10.3}, "CCSD(T) against ωB97M-V": {"on_each_member's_sign": {"agree": 3, "disagree": 0}, "on_each_pair's_order": {"agree": 2, "disagree": 0, "too_close_to_tell": 1}, "mean_difference": 0.0767, "mean_absolute_difference_as_percent_of_the_mean_size": 0.7, "mean_absolute_difference_in_changes_between_members_as_percent_of_their_mean_size": 3.4}}}, {"quantity": "the threshold at 0 K of dissociative attachment, with the electron on what remains, in eV", "methods_and_checks": ["A threshold is the least energy that an electron has to bring for the parts at rest, with no barrier or resonance calculated, and a negative one means that the step gives out energy. Single points in PySCF, in a triple-zeta basis with diffuse functions (quadruple zeta for CCSD(T)), on ωB97X-D3(BJ) structures, with a shared spin–orbit shift and, unless the value is vertical, zero-point energy. A member may never have been made. Each ion has the lowest form that any start reached. Other isomers weren't searched for, and may lie lower. Thresholds of attachment aren't checked against measurements."], "members": [{"member": "e⁻ + SiMeBr3 → SiMeBr2⁻ + Br", "ωB97M-V": 1.46, "PBE0-D3(BJ)": 1.62, "r²SCAN-D4": 1.68, "B2GP-PLYP-D3(BJ)": 1.58, "CCSD(T)": 1.5}, {"member": "e⁻ + GeMeBr3 → GeMeBr2⁻ + Br", "ωB97M-V": 0.25, "PBE0-D3(BJ)": 0.45, "r²SCAN-D4": 0.45, "B2GP-PLYP-D3(BJ)": 0.42, "CCSD(T)": 0.34}, {"member": "e⁻ + SnMeBr3 → SnMeBr2⁻ + Br", "ωB97M-V": -0.05, "PBE0-D3(BJ)": 0.11, "r²SCAN-D4": 0.1, "B2GP-PLYP-D3(BJ)": 0.01, "CCSD(T)": -0.02}], "agreement": {"margin": 0.05, "all methods": {"on_each_member's_sign": {"agree": 2, "disagree": 0, "too_close_to_tell": 1}, "on_each_pair's_order": {"agree": 3, "disagree": 0}}, "PBE0-D3(BJ) against ωB97M-V": {"on_each_member's_sign": {"agree": 2, "disagree": 0, "too_close_to_tell": 1}, "on_each_pair's_order": {"agree": 3, "disagree": 0}, "mean_difference": 0.173, "mean_absolute_difference_as_percent_of_the_mean_size": 29.5, "mean_absolute_difference_in_changes_between_members_as_percent_of_their_mean_size": 2.6}, "r²SCAN-D4 against ωB97M-V": {"on_each_member's_sign": {"agree": 2, "disagree": 0, "too_close_to_tell": 1}, "on_each_pair's_order": {"agree": 3, "disagree": 0}, "mean_difference": 0.19, "mean_absolute_difference_as_percent_of_the_mean_size": 32.4, "mean_absolute_difference_in_changes_between_members_as_percent_of_their_mean_size": 4.6}, "B2GP-PLYP-D3(BJ) against ωB97M-V": {"on_each_member's_sign": {"agree": 2, "disagree": 0, "too_close_to_tell": 1}, "on_each_pair's_order": {"agree": 3, "disagree": 0}, "mean_difference": 0.117, "mean_absolute_difference_as_percent_of_the_mean_size": 19.9, "mean_absolute_difference_in_changes_between_members_as_percent_of_their_mean_size": 7.3}, "CCSD(T) against ωB97M-V": {"on_each_member's_sign": {"agree": 2, "disagree": 0, "too_close_to_tell": 1}, "on_each_pair's_order": {"agree": 3, "disagree": 0}, "mean_difference": 0.0533, "mean_absolute_difference_as_percent_of_the_mean_size": 9.1, "mean_absolute_difference_in_changes_between_members_as_percent_of_their_mean_size": 4.0}}}]}